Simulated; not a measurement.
{"formula": "CuNi2AsO6", "space_group": "P1", "property": "electric field gradients and quadrupole couplings", "method": {"name": "r²SCAN+U (U = 3 eV on Cu and 2.4 eV on Ni)", "program": "our DFT code", "known_error": "In our tests on 74 crystals, none a known magnet or with a U, 83 quadrupole couplings lay typically 10% from the measured ones, but small ones can be far off, and in four salts with nearly degenerate d orbitals Fe's Mössbauer splittings were mostly 1.6 to 3 times too large."}, "notes": ["The gradients are for atoms at rest. Vzz is the tensor's principal value of largest size. A coupling is the size of eQVzz/h, for the isotope's tabulated quadrupole moment Q (Stone, IAEA, INDC(NDS)-0833, 2021). A site's number counts its element's sites in the structure's order.", "The gradients are those of the magnetic state, whose order, uneven filling of the orbitals or slight distortion can give a site a gradient or an asymmetry that the structure's symmetry forbids. Where it makes a site's atoms differ, the largest is given. An NQR line leaves out the hyperfine field of that order, which would split it.", "The remaining notes are on the crystal's structure and ground state.", "In our tests on ten oxides and oxychlorides of divalent Cu, the gap in r²SCAN with a U missed measured ones by 0.4 eV on average, and was from 1.0 too narrow to 0.4 too wide.", "r²SCAN+U can choose the wrong magnetic order, or give one to a crystal that really has none.", "Where Cu is beyond divalent, the gap and the moments can be false: r²SCAN with a U gave both to LaCuO₃, whose films are paramagnetic metals (Wang et al., arXiv:2504.07369, 2025)."], "caution": "Some of these results are doubtful; see the notes after them.", "structure": {"cell": {"a": 4.814, "b": 5.013, "c": 5.224, "alpha": 64.41, "beta": 89.5, "gamma": 60.81}, "sites": [["Cu", "1a", 0, 0, 0], ["Ni", "1a", 0.2015, 0.5906, 0.5996], ["Ni", "1a", 0.7191, 0.561, 0.1361], ["As", "1a", 0.5084, 0.9709, 0.5403], ["O", "1a", 0.1446, 0.0777, 0.3243], ["O", "1a", 0.3143, 0.0836, 0.8127], ["O", "1a", 0.4404, 0.4042, 0.3611], ["O", "1a", 0.5792, 0.5245, 0.7875], ["O", "1a", 0.7956, 0.7944, 0.3344], ["O", "1a", 0.9104, 0.778, 0.8061]], "relaxed_in": "r²SCAN+U (U = 3 eV on Cu and 2.4 eV on Ni)", "starting_structure": "a calculated one from the Alexandria database"}, "values": {"sites": {"Cu": {"Vzz_1e21_V_per_m2": -22.7, "asymmetry": 0.3, "Vzz_axis": "towards a neighbouring O", "isotope": "63Cu", "quadrupole_coupling_size_MHz": 121, "highest_NQR_line_MHz": 61.3}, "Ni1": {"Vzz_1e21_V_per_m2": -5.46, "asymmetry": 0.19, "isotope": "61Ni", "quadrupole_coupling_size_MHz": 21.4, "highest_NQR_line_MHz": 10.8}, "Ni2": {"Vzz_1e21_V_per_m2": 1.49, "asymmetry": 0.26, "isotope": "61Ni", "quadrupole_coupling_size_MHz": 5.82, "highest_NQR_line_MHz": 2.94}, "As": {"Vzz_1e21_V_per_m2": -1.66, "asymmetry": 0.33, "isotope": "75As", "quadrupole_coupling_size_MHz": 12.5, "highest_NQR_line_MHz": 6.36}, "O1": {"Vzz_1e21_V_per_m2": 11.1, "asymmetry": 0.53, "isotope": "17O", "quadrupole_coupling_size_MHz": 6.86, "highest_NQR_line_MHz": 1.96}, "O2": {"Vzz_1e21_V_per_m2": 7.9, "asymmetry": 0.67, "isotope": "17O", "quadrupole_coupling_size_MHz": 4.89, "highest_NQR_line_MHz": 1.37}, "O3": {"Vzz_1e21_V_per_m2": -12.4, "asymmetry": 0.58, "isotope": "17O", "quadrupole_coupling_size_MHz": 7.65, "highest_NQR_line_MHz": 2.17}, "O4": {"Vzz_1e21_V_per_m2": -11.4, "asymmetry": 0.2, "isotope": "17O", "quadrupole_coupling_size_MHz": 7.05, "highest_NQR_line_MHz": 2.1}, "O5": {"Vzz_1e21_V_per_m2": -8.01, "asymmetry": 0.9, "isotope": "17O", "quadrupole_coupling_size_MHz": 4.96, "highest_NQR_line_MHz": 1.33}, "O6": {"Vzz_1e21_V_per_m2": -8.43, "asymmetry": 0.1, "isotope": "17O", "quadrupole_coupling_size_MHz": 5.22, "highest_NQR_line_MHz": 1.56}}}, "ground_state": {"method": "r²SCAN+U", "program": "our DFT code", "energy_above_hull_meV_per_atom": 70, "magnetic_order": "antiferromagnetic"}, "notes_on_the_results": {"notes": ["By Löwdin's projections, Cu's d orbitals hold 9.26 electrons, and dxy + dx²−y² − (dxz + dyz)/2 − dz² is −0.66, with z along the axis of Vzz. These counts move charge from anions to cations, so they compare only between sites with like neighbours, and to about 0.03 electron. A positive imbalance makes Vzz more positive, but uneven p orbitals, which aren't counted, often outweigh it.", "The gradient at Ni1 and Ni2 is less sure than the known error says. In our repeats of gradients over 0.3 × 10²¹ V/m² that passed our other checks, our DFT code's and VASP's sizes differed by over a quarter at 17 of 48 sites of Ni and 12 of 44 of Ir, against 4% of all others.", "Where the asymmetry is near 1, Vzz's sign and axis say little.", "The remaining notes are on the crystal's structure and ground state.", "The electrons with a U may settle in several states, and this is the lowest that a search found in this cell."]}, "run_times": {"this_property": ["Our DFT code, r²SCAN+U single point with electric field gradients (20 atoms, 224 k-points, spin-polarised): 68 s on 16 vCPUs (AMD EPYC).", "Our DFT code, r²SCAN+U single point (20 atoms, 224 k-points, spin-polarised): 89 s on 16 vCPUs (AMD EPYC).", "Together these used 42 vCPU-minutes."]}}